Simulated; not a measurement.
{"formula": "CoAu2F8", "space_group": "C2/m", "property": "plasma frequency and Fermi velocity", "method": {"name": "r²SCAN+U+rVV10 (U = 2.3 eV on Co)", "program": "The DFT code and BoltzTraP2 26.3.1", "known_error": "In our tests on 28 metals, its plasma frequencies missed the measured ones by 13% in the median and were mostly too high, most of all in the magnets Fe and FeSn, at 1.7 and 2.6 times the measured."}, "notes": ["BoltzTraP2 interpolated the bands from 1114 irreducible k-points. The sums over the Fermi surface are at 300 K, without spin–orbit coupling. The plasma frequency is Drude's, unscreened. All electrons are taken to have one mean free path λ, which isn't calculated. Correlations that make electrons heavier are left out.", "These figures depend on the U, and this method can leave a real Mott insulator metallic.", "These are the figures of the magnetic order that is given, and can change much with that order.", "The remaining notes are on the crystal's structure and ground state.", "r²SCAN+U+rVV10 can choose the wrong magnetic order, or give one to a crystal that really has none."], "caution": "Some of these results are doubtful; see the notes after them.", "values": {"plasma_frequency_eV": 2.86, "rms_fermi_velocity_1e5_m_per_s": 5.27, "resistivity_times_mean_free_path_1e-16_ohm_m2": 36.8, "lowest_plasma_frequency_eV": 0.29, "highest_plasma_frequency_eV": 4.9, "resistivity_times_mean_free_path_along_best_axis_1e-16_ohm_m2": 13.1, "resistivity_times_mean_free_path_along_worst_axis_1e-16_ohm_m2": null, "spin_polarisation_of_current_percent": -13}, "structure": {"cell": {"a": 10.289, "b": 6.798, "c": 4.195, "beta": 105.75}, "sites": [["Co", "2a", 0, 0, 0], ["Au", "4i", 0.3633, 0, 0.7558], ["F", "4i", 0.1079, 0, 0.7382], ["F", "4i", 0.3676, 0, 0.2625], ["F", "8j", 0.1296, 0.2111, 0.2492]], "relaxed_in": "r²SCAN+U+rVV10 (U = 2.3 eV on Co)", "starting_structure": "a calculated one from the Alexandria database"}, "ground_state": {"method": "r²SCAN+U+rVV10", "program": "dft", "energy_above_hull_meV_per_atom": 131, "magnetic_order": "ferromagnetic", "kind_of_order_is_decided_in_this_method": false}, "notes_on_the_results": {"notes": ["The plasma frequency is 4.90 eV along c, 0.68 along b and 0.29 normal to the bc plane, with a root mean square of 2.86.", "The resistivity times λ is 13.1 × 10⁻¹⁶ Ω m² along c, 215 along b and 2000 normal to the bc plane, with a harmonic mean of 36.8. A product of over 999 isn't given as a value, since it is only rough, and the k-mesh's noise can make it far too low.", "The mean plasma frequency is 1.88 eV for the majority spin and 2.16 eV for the minority spin, which add in squares. In these sums the two spins have 0.07 and 0.07 states per eV and atom, with root-mean-square velocities of 4.91 and 5.61 × 10⁵ m/s. With one relaxation time, the current's spin polarisation is 13%, in favour of the minority spin.", "Its free electrons move almost only along one direction. Such a metal often opens a gap by a Peierls distortion, which needs a larger cell or less symmetry than the relaxation allows.", "The remaining notes are on the crystal's structure and ground state.", "The crystal lies 131 meV per atom above another structure of this formula, one built by analogy with a form of NiAu₂F₈, in space group P2_1/c.", "The magnetic order is undecided, since the lowest states are too close to rank with confidence.", "The crystal comes out as a metal with its U, which suits insulators: a U favours moments, and an order of charges or orbitals that would open a gap can be missed."]}, "run_times": {"this_property": ["r²SCAN+U+rVV10 single point with band energies, 6 runs (11 atoms, 640 k-points, spin-polarised): from 20 s (bands at 417 k-points) to 35 s (bands at 320 k-points) on 16 vCPUs (AMD EPYC), summing to 2.8 min.", "BoltzTraP2, band interpolation and Boltzmann transport, 3 runs (11 atoms, 4 bands): from 3 s (147 irreducible k-points) to 6 s (1,114 irreducible k-points) on 4 vCPUs (Intel Xeon), summing to 12 s.", "Together these used 46 vCPU-minutes."]}}